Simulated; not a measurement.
{"formula": "Cu3OF5", "space_group": "P-1", "property": "Bader charges", "method": {"name": "r²SCAN, with Bader's analysis of the density", "program": "our DFT code", "known_error": "In our tests on over 100 crystals, our DFT code's and VASP's mean charges of an element differed by 0.01 e in the median, and by about 0.3 e at most, in perchlorates, where our DFT code's match a calculation with all the electrons."}, "notes": ["Sites are numbered by element in the order of the structure's list, and are given only where an element's atoms differ by 0.05 e or more.", "A Bader charge is not an oxidation state: in a salt it's usually smaller, and in an alloy it also counts how the atoms share the space.", "Our own script averages the atoms' charges, and gives any maximum of the density on a bond between two like atoms of a non-metal or metalloid to those atoms.", "Electrons between the atoms, as in an electride, count as an atom's unless the density has a maximum there.", "The remaining notes are on the crystal's structure and ground state.", "Without a U, r²SCAN can turn an insulating oxide or halide with moments into a metal.", "r²SCAN can give a metal moments that are too large, or that the real one lacks, and can choose the wrong order."], "caution": "The crystal's structure or ground state is in some doubt; see the notes after the results.", "structure": {"cell": {"a": 4.723, "b": 5.601, "c": 7.482, "alpha": 87.26, "beta": 91.62, "gamma": 93.14}, "sites": [["Cu", "1a", 0, 0, 0], ["Cu", "1e", 0.5, 0.5, 0], ["Cu", "2i", 0.0147, 0.3643, 0.6781], ["Cu", "2i", 0.4824, 0.8325, 0.6666], ["O", "2i", 0.3339, 0.5436, 0.771], ["F", "2i", 0.1885, 0.646, 0.1026], ["F", "2i", 0.1703, 0.0625, 0.7677], ["F", "2i", 0.1711, 0.3615, 0.4375], ["F", "2i", 0.3138, 0.8603, 0.4267], ["F", "2i", 0.3177, 0.1463, 0.1066]], "relaxed_in": "r²SCAN", "starting_structure": "a calculated one from the Materials Project"}, "values": {"mean_charges_e": {"Cu": 1.47, "O": -0.93, "F": -0.69}, "charges_of_unlike_sites_e": {"Cu1": 1.42, "Cu2": 1.41, "Cu3": 1.55, "Cu4": 1.44}, "mean_basin_volumes_Å3": {"Cu": 8.5, "O": 12.6, "F": 12.1}}, "ground_state": {"method": "r²SCAN", "program": "our DFT code", "energy_above_hull_meV_per_atom": 79, "magnetic_order": "ferrimagnetic", "kind_of_order_is_decided_in_this_method": false}, "notes_on_the_results": {"notes": ["The remaining notes are on the crystal's structure and ground state.", "Another structure of this formula, one from the Materials Project in space group P-1 too but with its atoms arranged differently, lies 8 meV per atom below the crystal.", "The magnetic order is undecided, since the lowest states are too close to rank with confidence."]}, "run_times": {"this_property": ["Our DFT code, r²SCAN single point with Bader charges (18 atoms, 540 k-points, spin-polarised): 3.8 min on 16 vCPUs (AMD EPYC)."]}}